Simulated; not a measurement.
{"material": "amorphous SiO₂/largely crystalline HfO₂ with an oxide layer of Ra, at 3.6×10¹⁴ cations/cm²", "family": "thinner and thicker dipole layers between amorphous silica and largely crystalline hafnia", "design": {"dopant": "Ra", "codopant": null, "share": 50, "cations": 4}, "added_cations_1e14_per_cm2": {"Ra": 3.63}, "method": "Learned potentials made this structure. NEP89 quenched the two films, and PET-MAD relaxed them, and then, with every mass set to 25 u, melted the middle of the stack at 5000 K, held it at 3200 K for 4.5 ps, cooled it to 1400 K in 9 ps and then to 100 K, and relaxed it. r²SCAN at 500 eV (PAW, Γ point, dipole correction) then relaxed it for up to 12 steps, towards 0.12 eV/Å. Atoms tagged 0 stayed where the potentials put them, and those tagged 2 moved as one body. The undoped stacks' and crystalline oxides' values were calculated beforehand in the DFT code, with the same PAW files. A threshold shift is the vacuum step of a blank, which is the same stack with a layer of HfO₂, less this stack's. The blank's layer has as many cations as this one. What HSE06 adds to the blank is taken from a blank with eight. No cell was tested for whether bonds still join the silica to the hafnia.", "check_against_measurements": "At this dose the method failed its check. With La, Al and Y, mean shifts from the blank were 0.165 V off, where predicting no shift gives 0.166, though the three came out in the measured order. From the stack with no layer, which wasn't the check's zero, they were 0.05 V off. The measured values were interpolated or scaled from other doses, and the other elements and quantities are unchecked at this one. No measured shift was compared for Ra.", "limits": "There is no silicon channel, gate metal or fixed charge, and the layer was put at the interface by hand. The potentials have no explicit long-range electrostatics. PET-MAD's energies favour large dipoles more than r²SCAN's do, so it probably exaggerates differences between layers. The slab's free faces can set its gap. The melt's height is fixed by an assumed volume for each oxide, which the added thickness mostly repeats.", "note": "This is one small glass. Its step scatters from glass to glass by 0.6 to 1.2 V, depending on the layer, so only the mean of many is a prediction. A state's shares are as the DFT code divides it among the atoms, and another division would give other shares.", "zero_of_the_shifts": "The blank only adds HfO₂ to HfO₂, which should shift nothing, yet its vacuum step lies 0.21 ± 0.05 V from that of the stack with no layer, for an unknown cause. So the zero of these shifts is unsure by about that much, and those from the blank were mostly more negative than the measured ones.", "threshold_shift_of_all_cells_V": {"mean": -0.875, "standard_error": 0.082, "cells": 128, "mean_from_the_stack_with_no_layer": -0.662}, "r2SCAN": {"vacuum_step_hafnia_less_silica_eV": -0.9, "slab_gap_eV": 3.594, "highest_filled_state_shares": {"O": 0.93, "Si": 0.0, "Hf": 0.03, "Ra": 0.03}, "lowest_empty_state_shares": {"O": 0.44, "Si": 0.01, "Hf": 0.5, "Ra": 0.05}, "threshold_shift_V": -0.02, "largest_force_left_eV_per_angstrom": 0.111, "dopants": {"Ra": {"effective_coordination_number": 6.27, "oxygen_bond_angstrom": 2.826, "share_of_its_oxygens_on_Si": 0.47, "share_of_its_oxygens_on_Hf": 0.59}}, "Si_O_Si_bridges": 45, "oxygens_on_one_Si": 6, "O_O_bonds": 0}, "structure_from_the_learned_potentials": {"cell_angstrom": [10.5, 10.5, 28.0], "elements": "O Si O Si O O O O O O Si O Si O O O O Si O Si O O O Si O O Si O O O O Si Si Si O O Si O Si O O O O O O O Si Si Si O Si O Si Si O Si O O O O Si O Si Si O O O O O O Si O O Hf O O Hf Hf Hf Hf O Hf O O Hf O Hf Hf Hf Hf O Hf O O O Hf O O Hf Hf O O O O O O O O O O O Hf Hf O O O O O Hf O Hf Hf O Hf Hf O O O Hf O O O O O O O Hf O O O O O O O O Ra O Ra Ra O O Ra", "tags": "01110011101001001010010001100110000011100011000111010000011110111111101121121222211212222111122112211222212212121121222121121112222112111112121111111111", "positions_angstrom": [[3.092, 1.121, 7.518], [0.252, 8.466, 11.259], [5.365, 5.984, 9.662], [5.777, 9.1, 10.762], [2.183, 6.984, 5.727], [3.866, 6.94, 7.767], [1.826, 2.183, 9.539], [0.068, 7.114, 10.364], [3.05, 0.638, 11.346], [9.058, 6.115, 8.436], [2.814, 9.722, 10.57], [5.565, 9.463, 7.36], [1.804, 0.98, 8.483], [10.491, 4.427, 9.34], [3.583, 2.873, 5.704], [0.832, 9.074, 6.365], [9.588, 1.868, 9.922], [8.568, 6.41, 6.926], [1.947, 10.055, 9.252], [7.041, 9.083, 7.921], [3.903, 4.361, 8.001], [1.623, 1.202, 15.524], [1.005, 6.893, 8.038], [4.42, 4.039, 6.487], [9.868, 6.897, 6.036], [5.369, 7.737, 11.73], [8.164, 4.759, 12.026], [9.535, 0.22, 5.357], [8.294, 2.97, 7.986], [0.768, 1.75, 11.893], [4.279, 9.253, 10.13], [8.001, 0.454, 5.89], [0.483, 0.132, 6.092], [3.167, 1.306, 5.913], [6.786, 10.088, 5.152], [8.024, 4.979, 6.303], [3.117, 4.778, 11.564], [7.183, 6.014, 11.664], [9.806, 6.712, 13.519], [7.524, 7.674, 7.168], [7.779, 2.079, 5.711], [0.487, 0.898, 7.539], [6.828, 8.821, 9.522], [1.519, 4.653, 15.37], [7.997, 10.326, 7.419], [5.934, 3.531, 6.693], [3.774, 6.914, 6.123], [9.172, 3.346, 9.381], [2.163, 1.964, 11.101], [1.898, 8.677, 11.455], [7.532, 3.424, 6.635], [4.639, 5.2, 12.034], [3.947, 5.738, 8.874], [5.308, 9.598, 5.763], [4.627, 8.132, 5.411], [0.841, 7.464, 6.514], [4.285, 0.281, 5.345], [8.256, 3.944, 10.608], [6.367, 10.15, 11.761], [10.184, 9.934, 10.825], [9.863, 1.0, 11.281], [4.343, 5.45, 5.659], [0.014, 6.093, 9.094], [5.662, 6.204, 11.237], [9.596, 5.409, 12.513], [1.968, 5.018, 12.653], [3.176, 3.155, 11.505], [2.87, 5.524, 10.117], [8.846, 1.08, 12.478], [1.712, 0.873, 5.28], [1.971, 5.632, 14.198], [7.529, 3.954, 13.246], [3.92, 3.136, 20.841], [9.197, 3.131, 18.638], [2.783, 4.881, 19.233], [9.12, 8.382, 22.796], [1.813, 8.342, 17.281], [10.417, 3.131, 22.424], [2.506, 8.384, 21.323], [5.169, 3.132, 22.426], [6.64, 10.132, 21.034], [3.352, 0.297, 15.328], [7.944, 1.411, 19.182], [9.169, 6.63, 20.838], [9.148, 10.244, 18.642], [9.12, 1.384, 22.796], [10.417, 6.631, 22.424], [10.418, 10.13, 22.425], [7.754, 1.381, 21.32], [4.311, 10.116, 18.828], [0.432, 9.824, 17.612], [1.521, 4.808, 17.477], [5.162, 4.849, 18.198], [9.169, 10.13, 20.838], [3.871, 8.384, 22.799], [6.84, 1.441, 16.757], [4.981, 1.358, 15.702], [3.87, 4.888, 22.8], [2.504, 4.884, 21.324], [4.19, 6.562, 18.728], [9.879, 8.105, 12.597], [1.061, 4.882, 22.846], [3.87, 1.385, 22.798], [9.12, 4.883, 22.797], [1.392, 6.633, 21.035], [8.5, 8.318, 19.102], [9.17, 3.132, 20.838], [6.314, 8.381, 22.844], [4.074, 10.068, 13.614], [6.642, 3.131, 21.035], [5.765, 7.869, 14.88], [5.168, 10.131, 22.425], [1.434, 1.398, 17.625], [7.959, 10.321, 17.033], [6.313, 1.381, 22.847], [0.065, 4.791, 18.92], [1.391, 3.132, 21.037], [1.392, 10.134, 21.036], [7.755, 4.881, 21.32], [2.782, 1.381, 19.258], [2.504, 1.383, 21.324], [9.374, 6.469, 18.846], [0.204, 3.091, 17.128], [7.754, 8.382, 21.321], [4.118, 8.103, 14.023], [3.458, 6.221, 14.306], [7.868, 3.129, 17.069], [3.92, 10.133, 20.84], [5.168, 6.631, 22.424], [6.64, 6.631, 21.033], [3.92, 6.634, 20.84], [8.043, 5.006, 19.101], [10.407, 1.416, 18.925], [1.062, 8.382, 22.848], [0.351, 6.897, 17.47], [2.767, 3.104, 17.359], [4.16, 3.142, 18.749], [3.038, 10.294, 17.313], [5.17, 8.34, 18.482], [1.062, 1.381, 22.848], [2.922, 6.497, 17.201], [6.313, 4.88, 22.846], [5.281, 1.388, 18.382], [0.813, 6.768, 14.115], [8.639, 6.783, 14.588], [6.483, 5.384, 15.554], [2.791, 8.711, 15.44], [7.822, 9.42, 14.129], [5.877, 1.869, 12.883], [2.661, 8.377, 19.145], [7.499, 1.452, 14.894], [9.929, 2.669, 14.521]]}, "structure_after_r2SCAN": {"cell_angstrom": [10.5, 10.5, 28.0], "elements": "O Si O Si O O O O O O Si O Si O O O O Si O Si O O O Si O O Si O O O O Si Si Si O O Si O Si O O O O O O O Si Si Si O Si O Si Si O Si O O O O Si O Si Si O O O O O O Si O O Hf O O Hf Hf Hf Hf O Hf O O Hf O Hf Hf Hf Hf O Hf O O O Hf O O Hf Hf O O O O O O O O O O O Hf Hf O O O O O Hf O Hf Hf O Hf Hf O O O Hf O O O O O O O Hf O O O O O O O O Ra O Ra Ra O O Ra", "tags": "01110011101001001010010001100110000011100011000111010000011110111111101121121222211212222111122112211222212212121121222121121112222112111112121111111111", "positions_angstrom": [[3.092, 1.121, 7.518], [0.308, 8.532, 11.215], [5.394, 5.982, 9.598], [5.845, 9.078, 10.785], [2.183, 6.984, 5.727], [3.866, 6.94, 7.767], [1.828, 2.19, 9.52], [0.059, 7.192, 10.317], [3.019, 0.64, 11.329], [9.058, 6.115, 8.436], [2.867, 9.736, 10.534], [5.565, 9.463, 7.36], [1.804, 0.98, 8.483], [10.519, 4.454, 9.321], [3.583, 2.873, 5.704], [0.832, 9.074, 6.365], [9.628, 1.895, 9.881], [8.568, 6.41, 6.926], [2.01, 10.041, 9.2], [7.041, 9.083, 7.921], [3.903, 4.361, 8.001], [1.828, 1.425, 15.448], [1.005, 6.893, 8.038], [4.42, 4.039, 6.487], [9.868, 6.897, 6.036], [5.336, 7.699, 11.679], [8.249, 4.872, 11.983], [9.535, 0.22, 5.357], [8.294, 2.97, 7.986], [0.789, 1.86, 11.887], [4.366, 9.341, 10.138], [8.001, 0.454, 5.89], [0.483, 0.132, 6.092], [3.167, 1.306, 5.913], [6.786, 10.088, 5.152], [8.024, 4.979, 6.303], [3.223, 4.761, 11.548], [7.275, 6.098, 11.518], [9.947, 6.796, 13.452], [7.524, 7.674, 7.168], [7.779, 2.079, 5.711], [0.487, 0.898, 7.539], [6.856, 8.807, 9.508], [1.732, 4.881, 15.349], [7.997, 10.326, 7.419], [5.934, 3.531, 6.693], [3.774, 6.914, 6.123], [9.196, 3.372, 9.374], [2.186, 1.987, 11.082], [1.961, 8.663, 11.388], [7.532, 3.424, 6.635], [4.771, 5.12, 11.949], [3.947, 5.738, 8.874], [5.308, 9.598, 5.763], [4.627, 8.132, 5.411], [0.841, 7.464, 6.514], [4.285, 0.281, 5.345], [8.311, 3.969, 10.612], [6.525, 10.016, 11.824], [10.296, 10.024, 10.798], [9.913, 1.07, 11.266], [4.343, 5.45, 5.659], [0.013, 6.119, 9.099], [5.726, 6.195, 11.17], [9.7, 5.504, 12.438], [2.117, 5.029, 12.66], [3.237, 3.146, 11.454], [2.903, 5.538, 10.127], [8.876, 1.161, 12.432], [1.712, 0.873, 5.28], [2.159, 5.799, 14.124], [7.622, 4.124, 13.229], [4.198, 3.376, 20.765], [9.439, 3.361, 18.548], [3.028, 5.129, 19.168], [9.398, 8.623, 22.72], [2.036, 8.575, 17.208], [10.695, 3.372, 22.348], [2.784, 8.624, 21.247], [5.447, 3.372, 22.349], [6.918, 10.372, 20.957], [3.545, 0.491, 15.254], [8.201, 1.649, 19.124], [9.447, 6.871, 20.762], [9.378, 10.466, 18.564], [9.398, 1.625, 22.719], [10.695, 6.871, 22.347], [10.696, 10.371, 22.348], [8.032, 1.622, 21.244], [4.528, 10.38, 18.742], [0.62, 10.042, 17.496], [1.747, 5.057, 17.42], [5.392, 5.101, 18.129], [9.447, 10.371, 20.762], [4.149, 8.625, 22.723], [7.061, 1.657, 16.688], [5.169, 1.518, 15.695], [4.148, 5.129, 22.724], [2.782, 5.125, 21.248], [4.422, 6.811, 18.647], [9.938, 8.194, 12.55], [1.339, 5.122, 22.77], [4.148, 1.625, 22.722], [9.398, 5.124, 22.72], [1.67, 6.874, 20.959], [8.717, 8.549, 19.062], [9.448, 3.372, 20.761], [6.592, 8.621, 22.768], [4.237, 10.251, 13.543], [6.92, 3.372, 20.959], [5.943, 8.037, 14.815], [5.446, 10.371, 22.349], [1.67, 1.65, 17.532], [8.145, 10.517, 17.006], [6.591, 1.622, 22.77], [0.295, 5.04, 18.866], [1.669, 3.372, 20.96], [1.67, 10.374, 20.96], [8.033, 5.122, 21.244], [3.017, 1.618, 19.181], [2.782, 1.624, 21.248], [9.593, 6.701, 18.761], [0.445, 3.337, 17.081], [8.032, 8.623, 21.244], [4.331, 8.289, 13.936], [3.636, 6.414, 14.158], [8.12, 3.343, 16.982], [4.198, 10.373, 20.764], [5.446, 6.871, 22.348], [6.918, 6.872, 20.957], [4.198, 6.875, 20.764], [8.285, 5.231, 19.044], [10.646, 1.635, 18.831], [1.34, 8.622, 22.772], [0.57, 7.133, 17.401], [3.01, 3.356, 17.297], [4.404, 3.393, 18.677], [3.234, 10.518, 17.246], [5.376, 8.602, 18.397], [1.34, 1.622, 22.772], [3.139, 6.739, 17.141], [6.591, 5.121, 22.77], [5.509, 1.643, 18.35], [0.984, 6.9, 13.96], [8.855, 6.85, 14.594], [6.684, 5.511, 15.457], [3.0, 8.906, 15.388], [8.095, 9.546, 14.254], [6.133, 1.899, 12.749], [2.884, 8.616, 19.081], [7.693, 1.622, 14.874], [10.038, 2.896, 14.456]]}, "run_times": ["melt and quench of 2 cells with the learned potential PET-MAD, 64 runs (152 atoms): 1,861 to 4,522 s each on 4 vCPUs (AMD EPYC, Intel Xeon).", "r²SCAN relaxation, 128 runs (152 atoms): 225 to 1,373 s each on 16 vCPUs (AMD EPYC, Intel Xeon).", "HSE06 single point, 4 runs (152 atoms): 377 to 443 s each on 16 vCPUs (AMD EPYC)."]}